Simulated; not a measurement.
{"property": "capture of carriers at a defect's level", "host": "Hf₀.₅Zr₀.₅O₂ in hafnia's polar orthorhombic form, with Hf and Zr in alternate (001) planes", "formula": "HfZrO4", "space_group": "Pc", "defect": "Ta on a site of Hf next to an interstitial O", "symbol": "Ta_Hf–O_i", "level": "(+3/+2)", "method": "Every value is calculated by DFT, and not measured, in our plane-wave PAW DFT code. Each is under its method's name: the screened hybrid HSE06; DD-r²SCAN, which is r²SCAN with a share of 1/ε∞ = 0.205 of unscreened exact exchange; the middle-range hybrid HISS; or plain r²SCAN, whose gap is too narrow. The cell has 144 sites, on r²SCAN's lattice, with one mean-value k-point and smooth cutoffs centred on 510 eV (HSE06 and HISS) and 540 eV (DD-r²SCAN and r²SCAN). Each charge's start came from a search of many sites, shapes and spins in r²SCAN and HSE06, on an earlier build. HSE06 relaxed those starts. To find two states that a downhill path joins, one charge's structure is then given the other charge and relaxed. Each method relaxed both states at those spins, and followed each along the line through the minima, with closed shells kept unpolarised. Lower electronic states were searched for at both minima's structures, and not at the other points. The points take a looser SCF tolerance than the default, which moved a test's energy by under 0.2 meV. Where the carrier leaves its orbital on the defect, the difference of the two curves is extended as a straight line. Levels have Kumagai and Oba's correction (Phys. Rev. B 89, 195205), and count from that method's own band edges. The ions beyond the cell are added, as a second vibration that a point charge displaces, to the relaxation energies, Huang–Rhys factors, light, barriers and cross-sections. Cross-sections follow Alkauskas, Yan and Van de Walle (Phys. Rev. B 90, 075202), on each method's anharmonic curves. All take HSE06's electron–phonon coupling with the bands within 26 meV of the edge, uncorrected for the cell's charge, and a point charge's Sommerfeld factor at HSE06's harmonic mean mass. That analysis is by our own code. There is no spin–orbit coupling, dispersion term, vibrational entropy or narrowing of the gap by vibrations.", "lab_check": {"result": "This kind missed most of the marks that were set before it was compared with measurements. Only its levels passed. The figures are HSE06's, mostly for Si, Ge and GaN, and no gate oxide or silicon nitride was checked.", "levels": "Passed in HSE06 and DD-r²SCAN, and missed in the other two. 55 of 57 were found, and missed by 0.13 eV on average (10% of the gap), and by up to 0.67. DD-r²SCAN's missed by 0.13, HISS's by 0.18 and r²SCAN's by 0.28. Differences within a host missed by 0.14 eV, which is 90% of their mean size, though those over 0.2 eV had the right sign in 93% of pairs. The only three in oxides (Ga₂O₃ and ZnO) were all about 0.4 eV too shallow (34 to 71% of their depth). HSE06's gaps of GaN and AlN are 8% too narrow, and the other hybrids' 5 to 16% too wide. Oxides' gaps may be further off.", "relaxation_energies": "Missed. 20 were too large by 0.17 eV on average (53% of the measured mean), as an offset and not a factor, and the other hybrids' were larger still. In GaN about 0.07 eV of that comes from how the measured ones are defined. Changes within a host were good to 28%, and those over 0.1 eV had the right sign in 96% of pairs. Ten phonon energies were 37% too low, largely as they leave out the ions beyond the cell.", "light": "Missed. All 16 energies were too low, by 0.45 eV on average (17%; DD-r²SCAN's missed by 12% and HISS's by 11%) and by up to 1.3 in ZnO, though changes over 0.2 eV within a host all had the right sign. Ten widths in GaN were within 11% on average, but their order was unreliable.", "cross_sections": "Missed badly. 30 of 44 got a value. The 16 that release under three times their relaxation energy were off by a median factor of 10, and by up to 10⁵. The other 14 were off by a median factor of about 6,000, and by up to 10¹⁰ or more, nearly all too low, as were all 7 at attractive centres.", "barriers": "Missed. The cross-sections' own had a value for only 11, which missed by 0.02 eV on average, or as much as their size. Of the 16 classical barriers on the curves, 8 were under 0.1 eV, and the rest were 0.12 to 2.3 eV. So a high barrier or a small cross-section here doesn't show that the real capture is slow."}, "known_error": "A random sample, of 69 levels of 25 defects, was repeated in HSE06 in a cell about twice as large, at one k-point. In gaps over 2 eV the levels moved by 0.3% of the gap on average, the relaxation energies by 1.5% of their mean and the barriers by 5% of theirs. In narrower gaps those were 1.3%, 7% and 27%, the last mostly in a few cases. Cross-sections typically moved under twofold, but at worst by over 10⁵ (in Ge). By the later, fuller set of those repeats, about one in nine distances between the minima, and one in seven Huang–Rhys factors, moved by 10% or more. Searching 26 crossings in all coordinates changed their barriers by about 20% of their mean, and lowered 5 by over 0.1 eV. In a small cell, VASP's HSE06 repeated 172 sums of the two relaxation energies to 0.3% of their mean in the wider gaps, and to 0.5% in the narrower. In one more it ended in another electronic state, and was 55% higher. A barrier that rests on an extended curve is rough. Searching 61 defects again, with three times the random moves, found a lower state at 7 of their 183 stable charges (4%).", "definitions": "Q is the mass-weighted distance along the straight line from the higher charge's minimum (x = 0) to the lower's (x = 1). A charge's relaxation energy is its energy at the other's structure above its own minimum. Its phonon energy is from the cell's curvature along Q about that minimum, and its Huang–Rhys factor counts the phonons in its relaxation. A barrier on the curves is the least classical energy at which the two states meet, with the carrier at its band's edge. Tunnelling or a crossing off the line can make a real activation energy far lower, and a repulsive centre's field adds to it. Marcus's is (released − λ)²/4λ, for the mean relaxation energy λ, where the two are within twofold. A capture is inverted if it releases more than the final charge's relaxation energy. Light's energies are vertical ones, between the level and that band's edge. They're given where they lie in the gap and both charges keep the carrier on the defect, and don't show that it glows. A width is at half height, for a Gaussian. It takes one vibration along the line for all those in the cell, and so is narrower than they would give wherever soft and stiff ones both take part. A cross-section is for direct capture by many phonons alone, into one final structure, and is the coefficient over √(3kT/m), with the density-of-states mass. It leaves out capture through excited or hydrogen-like states, other vibrations, Auger capture and light, so a real one can be far larger. The carrier is taken to be in its band, though many oxides trap holes by themselves. A host's atom between the sites, with an empty site beside it, has sometimes just swung aside by about 1 Å, with its bonds whole. A small v is a vacancy.", "notes_with_values_in_HSE06_unless_they_name_another_method": ["In this host HSE06 traps a hole with no defect, about 0.35 eV from its band's edge. So a defect binds one only by as much as its level is deeper than that.", "Some of these results are doubtful; see the notes after them."], "band_gap_eV": {"HSE06": 5.62, "DD-r²SCAN": 6.33, "HISS": 6.49, "r²SCAN": 4.47}, "level_above_valence_band_eV": {"HSE06": 1.49, "DD-r²SCAN": 1.66, "HISS": 2.07, "r²SCAN": 0.42}, "distance_between_the_minima_u½Å": {"HSE06": 3.51, "DD-r²SCAN": 3.53, "HISS": 3.63, "r²SCAN": 3.53}, "longest_move_of_an_atom_Å": {"HSE06": 0.4, "DD-r²SCAN": 0.42, "HISS": 0.45, "r²SCAN": 0.4}, "part_of_each_relaxation_energy_from_ions_beyond_the_cell_eV": 0.29, "states": [{"charge": 3, "net_spin_μB": 0, "structure_in_HSE06": "One O lies between the sites, with 1 O at 1.44 Å, 1 Ta at 2.06 Å, 1 Zr at 2.26 Å and 1 Hf at 2.84 Å. One O lies between the sites, with 1 O at 1.44 Å, 2 Zr at 2.12 to 2.18 Å and 1 Hf at 2.47 Å. One Ta lies 0.30 Å from a 7-fold site of Hf, with 7 O at 1.95 to 2.08 Å. A 3-fold site of O is empty, 1.26 Å from the O, 1.26 Å from the O and 2.36 Å from the Ta.", "relaxation_energy_eV": {"HSE06": 2.51, "DD-r²SCAN": 2.56, "HISS": 3.18, "r²SCAN": 1.49}, "phonon_energy_meV": {"HSE06": 70, "DD-r²SCAN": 70, "HISS": 74, "r²SCAN": 64}, "Huang_Rhys_factor": {"HSE06": 35.0, "DD-r²SCAN": 36.0, "HISS": 42.0, "r²SCAN": 22.0}}, {"charge": 2, "net_spin_μB": 1, "structure_in_HSE06": "One O lies between the sites, with 1 O at 1.43 Å, 1 Ta at 2.05 Å, 1 Zr at 2.28 Å and 1 Hf at 2.82 Å. One O lies between the sites, with 2 Zr at 2.10 to 2.11 Å, 5 O at 2.10 to 2.69 Å and 1 Hf at 2.40 Å. One Ta lies on a 7-fold site of Hf, with 7 O at 1.95 to 2.09 Å. A 3-fold site of O is empty, 1.40 Å from the O, 1.02 Å from the O and 2.36 Å from the Ta.", "relaxation_energy_eV": {"HSE06": 3.59, "DD-r²SCAN": 3.78, "HISS": 3.62, "r²SCAN": 3.28}, "phonon_energy_meV": {"HSE06": 39, "DD-r²SCAN": 38, "HISS": 38, "r²SCAN": 36}, "Huang_Rhys_factor": {"HSE06": 88.0, "DD-r²SCAN": 94.0, "HISS": 91.0, "r²SCAN": 87.0}}], "electron_capture": {"reaction": "Ta_Hf–O_i(+3) + e⁻ → Ta_Hf–O_i(+2)", "centre": "attractive", "energy_released_eV": {"HSE06": 4.13, "DD-r²SCAN": 4.67, "HISS": 4.42, "r²SCAN": 4.05}, "barrier_rests_on_an_extended_curve_in": "HSE06, DD-r²SCAN, HISS and r²SCAN", "barrier_on_the_curves_eV": {"HSE06": "0.0 to 0.2, by where the extension begins", "DD-r²SCAN": "0.0 to 0.4, by where the extension begins", "HISS": "0.0 to 0.1, by where the extension begins", "r²SCAN": "0.0 to 0.6, by where the extension begins"}, "Marcus's_barrier_eV": {"HSE06": 0.1, "DD-r²SCAN": 0.18, "HISS": 0.08}, "emitted_light_eV": {"HSE06": 0.54, "DD-r²SCAN": 0.89, "HISS": 0.8, "r²SCAN": 0.77}, "no_cross_section": "No usable electron–phonon coupling was obtained."}, "hole_capture": {"reaction": "Ta_Hf–O_i(+2) + h⁺ → Ta_Hf–O_i(+3)", "centre": "repulsive", "energy_released_eV": {"HSE06": 1.49, "DD-r²SCAN": 1.66, "HISS": 2.07, "r²SCAN": 0.42}, "Marcus's_barrier_eV": {"HSE06": 0.2, "DD-r²SCAN": 0.18, "HISS": 0.13}, "absorbed_light_that_frees_the_carrier_eV": {"HSE06": 5.08, "DD-r²SCAN": 5.44, "HISS": 5.69, "r²SCAN": 3.7}, "no_cross_section": "No usable electron–phonon coupling was obtained."}, "agreement_between_methods": {"the_level_lies": {"in the gap's lower half": "HSE06, DD-r²SCAN, HISS and r²SCAN"}, "the_electron's_capture_is": {"inverted": "HSE06, DD-r²SCAN, HISS and r²SCAN"}, "the_hole's_capture_is": {"not inverted": "HSE06, DD-r²SCAN, HISS and r²SCAN"}, "range_of_λ_among_the_hybrids_as_percent_of_its_mean": 11}, "atoms_in_HSE06": {"orbital_that_takes_the_carrier": "By Löwdin's projections at x = 0.5 and one k-point, which can make like atoms differ, it has 44% on O2 (mostly p) and 40% on O4 (mostly p), and 1% on the half of the atoms that is furthest from the defect.", "bonds_and_near_distances_that_change_most_Å_from_+3_to_+2": ["O4–O2 1.437 → 2.098", "O4–Hf2 2.218 → 2.086", "Zr4–O3 2.635 → 2.521", "O11–Zr1 2.120 → 2.231", "O4–Hf1 2.225 → 2.129", "Hf1–O12 2.066 → 2.146"], "columns": "atom | place at x = 0, in Å from the defect's middle | move to x = 1, in Å | moments at x = 0 and 1, in μB | Bader charges likewise", "nearest_atoms": ["O1 | -0.30 -0.74 -0.58 | -0.03 -0.06 -0.12 | 0.00 0.02 | -0.66 -0.65", "O2 | 0.46 -0.20 1.66 | -0.29 0.19 -0.21 | 0.00 0.55 | -0.69 -0.97", "Ta1 | -0.30 1.09 -1.52 | -0.01 -0.01 0.00 | 0.00 0.00 | 3.08 3.07", "O3 | -1.18 -0.73 -1.72 | -0.02 -0.01 -0.13 | 0.00 0.01 | -0.72 -0.73", "O4 | 1.28 -0.22 2.84 | 0.18 0.12 0.27 | 0.00 0.36 | -0.76 -1.14", "O5 | 0.69 2.32 -2.67 | 0.00 -0.01 0.00 | 0.00 0.00 | -1.33 -1.33", "O6 | -1.60 1.80 -0.17 | -0.02 -0.01 -0.01 | 0.00 0.00 | -1.35 -1.34", "O7 | 0.91 2.00 -0.19 | -0.02 0.00 0.00 | 0.00 0.01 | -1.36 -1.36", "O8 | -1.84 1.75 -2.66 | 0.00 0.00 -0.01 | 0.00 0.00 | -1.36 -1.36", "O9 | 1.32 -0.04 -2.18 | 0.02 0.01 0.00 | 0.00 0.00 | -1.34 -1.34", "Zr1 | 2.16 0.95 1.14 | -0.10 -0.07 0.09 | 0.00 0.00 | 2.72 2.74", "Zr2 | -0.81 -1.94 1.26 | 0.03 0.05 -0.01 | 0.00 0.01 | 2.75 2.75", "O10 | -1.32 -0.91 3.13 | 0.02 -0.03 0.04 | 0.00 0.00 | -1.36 -1.35", "Hf1 | -0.45 0.88 3.69 | 0.07 -0.05 -0.06 | 0.00 0.00 | 2.79 2.80", "Hf2 | 2.29 -2.00 3.70 | -0.02 0.07 0.00 | 0.00 0.01 | 2.79 2.79", "Zr3 | -0.73 3.25 -3.99 | 0.01 0.00 0.00 | 0.00 0.00 | 2.74 2.74", "Zr4 | -0.65 -1.92 -4.01 | 0.00 0.00 0.00 | 0.00 0.00 | 2.73 2.73", "O11 | 3.59 1.89 -0.12 | -0.03 -0.03 0.02 | 0.00 0.00 | -1.38 -1.39", "O12 | -1.78 1.83 4.96 | 0.01 -0.01 -0.02 | 0.00 0.00 | -1.38 -1.38"]}, "curves_in_HSE06": {"columns": "x | Q in u½Å | the cell's energy in eV above its own minimum, of Ta_Hf–O_i(+3) | of Ta_Hf–O_i(+2). Brackets mark a point that the curve leaves out, as one charge's electrons are changing their state there or before it, and a dash one that wasn't obtained.", "points": ["-0.47 | -1.64 | 2.662 | –", "-0.37 | -1.30 | 1.448 | –", "-0.26 | -0.92 | 0.630 | –", "-0.18 | -0.62 | 0.259 | (3.595)", "0.00 | 0.00 | 0.000 | (3.302)", "0.25 | 0.88 | 0.322 | 1.881", "0.50 | 1.75 | 0.990 | 0.729", "0.75 | 2.63 | 1.686 | 0.158", "1.00 | 3.51 | 2.224 | 0.000", "1.23 | 4.31 | (2.576) | 0.103", "1.56 | 5.48 | (3.001) | 0.547", "1.94 | 6.81 | – | 1.362", "2.36 | 8.27 | – | 2.633"]}, "host_crystal": {"primitive_cell_Å": ["0.0000 5.0511 0.0000", "-0.0077 0.0000 5.0781", "5.2654 0.0000 -0.0080"], "supercell_matrix": [[-2, 1, -1], [1, -2, -1], [-1, -2, 1]], "nearest_image_Å": 12.5, "means_over_directions_in_r²SCAN": {"optical_permittivity": 4.88, "static_permittivity": 23.6, "mean_longitudinal_optical_phonon_meV": 83}, "masses_of_one_band_and_valley_in_HSE06": {"electron": {"density_of_states": 1.8, "harmonic_mean": 1.8}, "hole": {"density_of_states": 2.5, "harmonic_mean": 1.7}}}, "notes_on_the_results": {"notes_with_values_in_HSE06_unless_they_name_another_method": ["At the other charge's structure Ta_Hf–O_i(+3) has a lower electronic state than the one whose values are given: by 0.36 eV in HSE06 (net spin 0 μB), 0.47 eV in DD-r²SCAN (net spin 0 μB), 0.55 eV in HISS (net spin 0 μB) and 0.34 eV in r²SCAN (net spin 2 μB).", "This Ta_Hf–O_i(+2) lies 0.66 eV above the lowest that was found at that charge, and so is metastable. The level between the two charges' lowest states is at 0.82 eV from the valence band's edge.", "Ta_Hf–O_i(+2) is never the lowest charge (a negative U), by at least 0.11 eV: +3 and +1 are equal at 0.72 eV from the valence band's edge.", "In the search for starts this pair at +3 and +2 lay above its separated parts at every Fermi level, so there it isn't bound, and would last only while they can't move.", "In HSE06, DD-r²SCAN, HISS and r²SCAN the carrier changes its orbital on the defect between the minima. The curves keep to one orbital, so barriers beyond that change are less sure.", "In r²SCAN the relaxation energy of Ta_Hf–O_i(+3) is from a calculated point that the curves leave out, where the carrier has partly spread. The extended curve passes above it, at 1.72 eV, since the spreading lowers that point and the extension can overshoot."]}, "run_times": ["HSE06 relaxation and search for lower electronic states in our DFT code, 4 runs (145 atoms): 27 to 50 s each on one H100.", "HSE06 in our DFT code: both charges' relaxations, the points of both curves, and the searches for lower electronic states (145 atoms): 272 s on one H100.", "HSE06 relaxation of the perfect supercell, and band edges in the primitive cell, in our DFT code (144 atoms): 24 s on one H200.", "HSE06 electron–phonon couplings with the band edges in our DFT code (145 atoms): 66 s on one H100.", "DD-r²SCAN in our DFT code: both charges' relaxations, the points of both curves, and the searches for lower electronic states (145 atoms): 306 s on one H100.", "DD-r²SCAN relaxation of the perfect supercell, and band edges in the primitive cell, in our DFT code (144 atoms): 24 s on one H200.", "HISS in our DFT code: both charges' relaxations, the points of both curves, and the searches for lower electronic states (145 atoms): 326 s on one H100.", "HISS relaxation of the perfect supercell, and band edges in the primitive cell, in our DFT code (144 atoms): 34 s on one H200.", "r²SCAN in our DFT code: both charges' relaxations, the points of both curves, and the searches for lower electronic states (145 atoms): 1,273 s on 32 vCPUs (AMD EPYC 9755).", "r²SCAN relaxation of the perfect supercell, and band edges in the primitive cell, in our DFT code (144 atoms): 17 s on 32 vCPUs (AMD EPYC)."]}